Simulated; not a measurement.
{"formula": "SrCa7Mn6Ti2O24", "space_group": "Amm2", "property": "electric field gradients and quadrupole couplings", "method": {"name": "r²SCAN+U (U = 1.7 eV on Mn and 1.4 eV on Ti)", "program": "dft", "known_error": "In our tests on 74 crystals, none a known magnet or with a U, 83 quadrupole couplings lay typically 10% from the measured ones, but small ones can be far off, and in four salts with nearly degenerate d orbitals Fe's Mössbauer splittings were mostly 1.6 to 3 times too large."}, "notes": ["The gradients are for atoms at rest. Vzz is the tensor's principal value of largest size. A coupling is the size of eQVzz/h, for the isotope's tabulated quadrupole moment Q (Stone, IAEA, INDC(NDS)-0833, 2021). A site's number counts its element's sites in the structure's order.", "The gradients are those of the magnetic state, whose order, uneven filling of the orbitals or slight distortion can give a site a gradient or an asymmetry that the structure's symmetry forbids. Where it makes a site's atoms differ, the largest is given. An NQR line leaves out the hyperfine field of that order, which would split it.", "The remaining notes are on the crystal's structure and ground state.", "In our tests on oxides, the gap in r²SCAN with a U missed measured ones by 0.5 eV on average, and was about as often too wide as too narrow.", "r²SCAN+U can choose the wrong magnetic order, or give one to a crystal that really has none."], "caution": "Some of these results are doubtful; see the notes after them.", "values": {"sites": {"Sr": {"Vzz_1e21_V_per_m2": -4.45, "asymmetry": 0.42, "isotope": "87Sr", "quadrupole_coupling_size_MHz": 32.8, "highest_NQR_line_MHz": 5.39}, "Ca1": {"Vzz_1e21_V_per_m2": 1.56, "asymmetry": 0.8, "isotope": "43Ca", "quadrupole_coupling_size_MHz": 1.54, "highest_NQR_line_MHz": 0.308}, "Ca2": {"Vzz_1e21_V_per_m2": 1.71, "asymmetry": 0.77, "isotope": "43Ca", "quadrupole_coupling_size_MHz": 1.68, "highest_NQR_line_MHz": 0.338}, "Ca3": {"Vzz_1e21_V_per_m2": -2.19, "asymmetry": 0.12, "isotope": "43Ca", "quadrupole_coupling_size_MHz": 2.17, "highest_NQR_line_MHz": 0.463}, "Ca4": {"Vzz_1e21_V_per_m2": -1.93, "asymmetry": 0.27, "isotope": "43Ca", "quadrupole_coupling_size_MHz": 1.9, "highest_NQR_line_MHz": 0.404}, "Ca5": {"Vzz_1e21_V_per_m2": -2.21, "asymmetry": 0.23, "isotope": "43Ca", "quadrupole_coupling_size_MHz": 2.18, "highest_NQR_line_MHz": 0.465}, "Mn1": {"Vzz_1e21_V_per_m2": -0.35, "asymmetry": 0.35, "Vzz_axis": "at 47° to its shortest bond (to O)", "isotope": "55Mn", "quadrupole_coupling_size_MHz": 2.76, "highest_NQR_line_MHz": 0.81}, "Mn2": {"Vzz_1e21_V_per_m2": -3.36, "asymmetry": 0.32, "Vzz_axis": "towards a neighbouring O", "isotope": "55Mn", "quadrupole_coupling_size_MHz": 26.8, "highest_NQR_line_MHz": 7.89}, "Ti": {"Vzz_1e21_V_per_m2": -3.2, "asymmetry": 0.09, "isotope": "49Ti", "quadrupole_coupling_size_MHz": 19.1, "highest_NQR_line_MHz": 4.09}, "O1": {"Vzz_1e21_V_per_m2": 11.6, "asymmetry": 0.14, "isotope": "17O", "quadrupole_coupling_size_MHz": 7.17, "highest_NQR_line_MHz": 2.14}, "O2": {"Vzz_1e21_V_per_m2": -1.24, "asymmetry": 0.8, "isotope": "17O", "quadrupole_coupling_size_MHz": 0.765, "highest_NQR_line_MHz": 0.209}, "O3": {"Vzz_1e21_V_per_m2": 11.1, "asymmetry": 0.01, "isotope": "17O", "quadrupole_coupling_size_MHz": 6.84, "highest_NQR_line_MHz": 2.05}, "O4": {"Vzz_1e21_V_per_m2": -1.29, "asymmetry": 0.92, "isotope": "17O", "quadrupole_coupling_size_MHz": 0.796, "highest_NQR_line_MHz": 0.213}, "O5": {"Vzz_1e21_V_per_m2": 11.0, "asymmetry": 0.07, "isotope": "17O", "quadrupole_coupling_size_MHz": 6.79, "highest_NQR_line_MHz": 2.04}, "O6": {"Vzz_1e21_V_per_m2": 11.0, "asymmetry": 0.03, "isotope": "17O", "quadrupole_coupling_size_MHz": 6.83, "highest_NQR_line_MHz": 2.05}, "O7": {"Vzz_1e21_V_per_m2": 11.5, "asymmetry": 0.11, "isotope": "17O", "quadrupole_coupling_size_MHz": 7.12, "highest_NQR_line_MHz": 2.13}, "O8": {"Vzz_1e21_V_per_m2": 7.05, "asymmetry": 0.01, "isotope": "17O", "quadrupole_coupling_size_MHz": 4.36, "highest_NQR_line_MHz": 1.31}, "O9": {"Vzz_1e21_V_per_m2": 6.93, "asymmetry": 0.1, "isotope": "17O", "quadrupole_coupling_size_MHz": 4.29, "highest_NQR_line_MHz": 1.28}, "O10": {"Vzz_1e21_V_per_m2": 11.3, "asymmetry": 0.09, "isotope": "17O", "quadrupole_coupling_size_MHz": 7.02, "highest_NQR_line_MHz": 2.1}}}, "structure": {"cell": {"a": 7.475, "b": 10.617, "c": 10.713}, "sites": [["Sr", "2a", 0, 0, 0.0004], ["Ca", "2a", 0, 0, 0.4903], ["Ca", "2b", 0.5, 0, 0.0041], ["Ca", "2b", 0.5, 0, 0.4977], ["Ca", "4d", 0, 0.2449, 0.2527], ["Ca", "4e", 0.5, 0.2474, 0.243], ["Mn", "4c", 0.2514, 0, 0.2491], ["Mn", "8f", 0.2514, 0.249, 0.4971], ["Ti", "4c", 0.2509, 0, 0.7465], ["O", "2a", 0, 0, 0.224], ["O", "2a", 0, 0, 0.7085], ["O", "2b", 0.5, 0, 0.282], ["O", "2b", 0.5, 0, 0.7866], ["O", "4d", 0, 0.2424, 0.5358], ["O", "4e", 0.5, 0.2574, 0.4588], ["O", "8f", 0.2148, 0.124, 0.3735], ["O", "8f", 0.296, 0.1269, 0.6188], ["O", "8f", 0.2112, 0.1305, 0.871], ["O", "8f", 0.2859, 0.1244, 0.123]], "relaxed_in": "r²SCAN+U (U = 1.7 eV on Mn and 1.4 eV on Ti)", "starting_structure": "a calculated one from the Materials Project"}, "ground_state": {"method": "r²SCAN+U", "program": "dft", "energy_above_hull_meV_per_atom": 23, "magnetic_order": "antiferromagnetic"}, "notes_on_the_results": {"notes": ["By Löwdin's projections, Mn1's d orbitals hold 4.98 electrons, and dxy + dx²−y² − (dxz + dyz)/2 − dz² is +0.01, with z along the axis of Vzz; Mn2's d orbitals hold 4.97 electrons, and dxy + dx²−y² − (dxz + dyz)/2 − dz² is −0.03, with z along the axis of Vzz. These counts move charge from anions to cations, so they compare only between sites with like neighbours, and to about 0.03 electron. A positive imbalance makes Vzz more positive, but uneven p orbitals, which aren't counted, often outweigh it.", "Where the asymmetry is near 1, Vzz's sign and axis say little.", "The remaining notes are on the crystal's structure and ground state.", "The crystal's relaxation moved far from the starting structure."]}, "run_times": {"this_property": ["r²SCAN+U single point with electric field gradients (40 atoms, 96 k-points, spin-polarised): 1.9 min on 16 vCPUs (Intel Xeon).", "r²SCAN+U single point (40 atoms, 96 k-points, spin-polarised): 2.5 min on 16 vCPUs (Intel Xeon).", "Together these used 71 vCPU-minutes."]}}